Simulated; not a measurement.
{"formula": "K2ScPuO6", "space_group": "Fm-3m", "property": "magnetic ground state among collinear orders", "method": {"name": "r²SCAN", "program": "dft", "known_error": "On compounds of Ce, Yb and the actinides in our tests, it told rightly whether a magnet has a net moment or is an antiferromagnet in 29 of 41, and gave moments to 30 of 43 that have no magnetic order."}, "notes": ["The moments are spins alone, and a site's is that within a sphere whose radius is about 0.4 of its atom's shortest bond.", "The values with spin–orbit coupling rest on a further run, with no atom moved and the spins started along c. All the others leave it out. A small change in an actinide's spin doesn't show that the coupling matters little.", "A partly filled 5f shell has several states in r²SCAN, and a calculation can end in one that is up to 0.1 eV per atom above the lowest, with another gap and another ranking of the magnetic orders.", "The moments on plutonium are the spins alone, without the orbital moment, which opposes the spin and is usually as large or larger. The real moments on plutonium, and their order, may be quite different, or they may vanish.", "r²SCAN puts the filled 5f levels of plutonium too high and the empty ones too low, so the real gap may be much wider than r²SCAN's, as it was by 1.5 to 2 eV in our tests of three dioxides.", "With spin–orbit coupling a gap in r²SCAN is usually too narrow, so it needn't be nearer the real one than the gap without."], "caution": "Some of these results are doubtful; see the notes after them.", "values": {"magnetic_order": "antiferromagnetic", "kind_of_order_is_decided_in_this_method": true, "net_moment_μB_per_formula_unit": 0.0, "site_moments_μB": {"Pu": [1.16, -1.16], "O": [0.06, -0.06]}, "with_spin_orbit": {"sizes_of_spin_moments_μB": {"Pu": 1.07}}, "without_it_on_the_same_k_points": {"sizes_of_spin_moments_μB": {"Pu": 1.16}}, "list_of_orders": [{"order": "the ground state's order (spins opposed in half of the Pu–Pu pairs at 5.82 Å)", "energy_meV_per_magnetic_atom": -2.6}, {"order": "parallel spins", "energy_meV_per_magnetic_atom": 0}, {"order": "spins opposed in 2/3 of the Pu–Pu pairs at 5.82 Å", "energy_meV_per_magnetic_atom": 0.3}, {"order": "no moments", "energy_meV_per_magnetic_atom": 704}]}, "structure": {"cell": {"a": 8.23}, "sites": [["K", "8c", 0.25, 0.25, 0.25], ["Sc", "4a", 0, 0, 0], ["Pu", "4b", 0.5, 0.5, 0.5], ["O", "24e", 0.2566, 0, 0]], "relaxed_in": "r²SCAN", "starting_structure": "a calculated one from the Alexandria database"}, "ground_state": {"method": "r²SCAN", "program": "dft", "energy_above_hull_meV_per_atom": 0}, "notes_on_the_results": {"notes": ["By their coarse meshes of k-points, the list's energies can be several meV off.", "Spins are opposed in half of the Pu–Pu pairs at 5.82 Å and in all at 8.23 Å. The spins form alternating (111) layers, 4.8 Å apart.", "This is the lowest state found from four collinear starts. The list's distances and energies, per Pu, are from rougher runs with fewer k-points, on the structure relaxed from parallel spins. With the full k-points, and relaxed only where that promised a gain, this state lies 2.6 meV per Pu below parallel spins. Relaxing this order promised next to no gain, so its structure is the one to which the parallel start relaxed. In the list, the state at +704 is a metal."]}}